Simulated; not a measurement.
{"title": "H₂O breaking the Si–O back bond of (*O)₃Si(OH), with a neighbouring group of the surface as the proton's relay, on α-cristobalite SiO₂(101) with 4.9 NH₂ per nm²", "sort": "cleavage of a back bond", "process": "chemical etching, by neutral molecules or atoms in a vacuum, with no ions, light or solvent", "equation": "(*O)₃Si(OH) + H₂O(g) → (*O)₂Si(OH)₂ + *OH", "notation": "A star marks an atom that is bound to the rest of the solid, a dot a dangling bond, and (g) one molecule or atom in the gas.", "surface": "α-cristobalite SiO₂(101) with 4.9 NH₂ per nm². On the reacting Si atom, OH took the place of NH₂.", "molecules": ["H₂O, water"], "series": [{"series": "A molecule breaks one of a surface atom's bonds (the etchant: H₂O; the surface: α-cristobalite SiO₂(101) with 4.9 NH₂ per nm²; the site: 1; the bond: to *O (a back bond); the atom's end groups: (OH); the atom's bonds to the solid: 3)", "what_changes": "the proton's relay", "here": "a group of the surface"}, {"series": "A molecule breaks one of a surface atom's bonds (the etchant: H₂O; the proton's relay: a group of the surface; the atom's end groups: (OH); the atom's bonds to the solid: 3; the kind of bond: one to the solid)", "what_changes": "the surface and its site, and where an atom has unlike bonds the one that breaks", "here": "α-cristobalite SiO₂(101) with 4.9 NH₂ per nm²; site 1; (*O)₃Si(OH); bond to *O (a back bond)"}, {"series": "A molecule breaks one of a surface atom's bonds (the etchant: H₂O; the proton's relay: a group of the surface; the surface: α-cristobalite SiO₂(101) with 4.9 NH₂ per nm²; the site: 1; the atom's end groups at first: (OH); the kind of bond: one to the solid; the earlier steps' gas: H₂O)", "what_changes": "the number of earlier steps on that atom", "here": "0, (*O)₃Si(OH), bond to *O (a back bond)"}], "method": {"slab": "The slab was cut from the bulk crystal, with two sheets of tetrahedra. Its lowest layers are held at the bulk's places, and their cut bonds are capped with H. Its top was annealed with the learned potential PET-MAD-S 1.6, and r²SCAN+rVV10 then chose among several forms. For this record DFT relaxed all but the 40 held atoms of the slab's 119 (Si₃₂N₇H₂₃O₅₇), in a periodic cell of 12.86 by 12.86 Å at 99° (1.63 nm²) that is 22.5 Å high. The cell's sides and the held atoms' places were set beforehand, with our DFT code, another plane-wave PAW code.", "dft": "Plane-wave PAW DFT in VASP 6.6.1, with a cutoff of 500 eV, the Γ point alone, Gaussian smearing of 0.01 eV and a dipole correction. Each gas is one molecule in a box, at the same cutoff. The PAW datasets are VASP's H_GW, N_GW_new, O_GW_new and Si, whose projectors are applied in real space on slabs. Structures were converged on r²SCAN+rVV10's own forces, to 0.03 eV/Å unless a doubt says otherwise, by our optimiser, in which a learned potential only chooses the next point. Each energy is then a single point from a fresh start, with its total moment held at a whole number. Where a closed shell on a slab had orbitals that polarise easily, or a narrow gap, a start with opposed moments was tried too, and a triplet if that won, if the gap was narrow or, in r²SCAN+rVV10, if one atom had filled and empty levels close together. A molecule with a small gap was tried at other total moments. Other methods began from r²SCAN+rVV10's moments, and on a slab kept an open shell's total. The lowest state is given, and that search can miss a lower one. The values in HSE06-D3(BJ), rev-vdW-DF2 and RPBE are such single points on r²SCAN+rVV10's structures, and not those methods' own minima or saddles. RPBE has no dispersion term, so can put a state that dispersion binds, as it does a large adsorbed molecule, far too high. Short launches in RPBE start each run, seed its spins, and print the charges of r²SCAN+rVV10's orbitals, which they then hold still. Their energies and forces, of which VASP can warn, aren't used. HSE06's exact exchange is on VASP's coarser grid (PRECFOCK = Fast), which by an estimate puts about 1% of such cases off by 0.02 to 0.05 eV, or over 10% of a small value.", "search": "Paths were searched with the potential PET-MAD (PET-MAD-S 1.6, learned from r²SCAN without spin), with D3(BJ) added. From 3 choices of reacting atoms it relaxed 177 poses with the bonds half made, tried to climb from 26 of them to saddles, and drove the bonds from 16 other starts, and found 9 paths, repeats included. 7 of the lowest paths were then tried in DFT. The record gives one that runs downhill from the gas if there is one, and otherwise the lowest, preferring those without side reactions. Each saddle has a negative curvature in DFT, and was followed down on both sides. A lower path, or another reaction altogether, may exist. Any barrier between the gas and the path's start wasn't searched for in DFT. Beside those counts, a second search from 38 new starts, with another learned potential, offered DFT two further paths. The path that is given came from it. The lowest product was also sought by a second search, from new starts. Paths were only sought at the bonds that have a relay nearby, but products at any of the site's like bonds.", "clusters": "A value “on a cluster” is the slab's in HSE06-D3(BJ), plus the named method's less HSE06-D3(BJ)'s on H11NO6Si3, which is cut from each structure around the reacting atoms, with H on its 6 cut bonds. A gas is its own cluster. Those runs are PySCF's, all-electron and scalar-relativistic (X2C), with density fitting and no counterpoise correction. The functionals are in x2c-TZVPPall with added diffuse functions, and the VV10 and rVV10 terms are evaluated on densities that were converged without them. CCSD(T) is on restricted Hartree–Fock orbitals in x2c-TZVPPall, with a frozen core, and without the empty natural orbitals that MP2 and HSE06 hardly fill. MP2 adds those orbitals and the step to x2c-QZVPPall with diffuse functions, without extrapolating. Whatever the cluster leaves out, such as most of a molecule's binding by dispersion, stays the hybrid's. As a test of the cut, the change from r²SCAN+rVV10 to HSE06-D3(BJ) in the barrier differs by 0.00 eV between cluster and slab, or 0% of that value. In six steps of deposition, ωB97M-V's values on a cluster lay a mean 0.07 eV (6%) from its values on the whole slab in our DFT code, mostly binding more, and 0.19 eV (25%) for one adsorption.", "zero_point_terms": "They are harmonic, from the vibrations of 14 atoms at and around the reacting bonds, with all the others held. DFT's are from central differences of 0.03 Å, which soften the turning of an X–H, so that a free H₂'s or HF's reads up to about 200i cm⁻¹. "}, "known_errors": ["Where 17 saddles from the same search were set against experiments, mostly for small molecules on silicon and metals, r²SCAN+rVV10's energy from the gas was off by 0.38 eV on average (70% of their mean size), and too low in 16. Against seven measured activation energies of eliminations from silanes, halodisilanes and germanes in the gas, r²SCAN+rVV10 with zero-point terms was off by 0.18 eV on average (8%), and missed our mark on the changes between like reactions (0.28 eV off, or about 100% of their mean size). On those molecules ωB97M-V (7%) and CCSD(T) (5%) met our marks. The highest step of one atom's removal didn't predict the measured activation energies of eight whole etches of Si and SiO₂, and missed our mark. Three of those, all by halogens or their atoms, had a stage for which no path to a stable product was found, and the other five were off by 0.8 eV on average (about 80%). These checks, and any counts of repeated searches, are from calculations in our DFT code, another code. The quickest 26 of 28 steps that were searched afresh in both codes had the same sort of outcome, though in one a search found only a part of the path. Their r²SCAN+rVV10 barriers and other energies differed by a mean 0.018 eV (under 2%), and by at most 0.05 eV but for two reaction energies (0.13 and 0.28 eV), whose searches probably found different products. The other 2 weren't compared.", "In a random 44 steps with a whole barrier, a harder search from another seed moved that by a mean 0.04 eV (3%), and lowered no highest saddle by over 0.05 eV, but in two it found only a barrier 0.3 or 0.5 eV (5 or 48%) higher. Of eight with a partial or stray path, it lowered one by 1.05 eV (75% of those barriers' mean). Of 11 with no barrier, it gave a saddle in one. ", "Energies are electronic ones, extrapolated to no smearing, with no zero-point, thermal or entropy terms and no spin–orbit coupling. They hold for this slab and coverage, and the slab's size wasn't varied for this case."], "doubts": ["Some of these results are doubtful; see the notes after them."], "reacting_bonds": {"mechanism_searched": "The reacting Si atom gains OH, and the O atom from which it parts gains H. The proton goes by way of a neighbouring group of the surface, which takes it and gives up one of its own.", "site_and_mechanism": "by a relay", "bonds_to_form": ["Si81–O120", "N97–H121", "O57–H101"], "bonds_to_break": ["O120–H121", "N97–H101", "Si81–O57"]}, "outcome": "Three saddles were found on the path.", "values": [{"quantity": "barrier", "definition": "The energy of saddle 3 less that of the adsorbed complex. It's the path's largest rise from a minimum to a later saddle. The path itself starts 0.41 eV above the latter, and no barrier between those two was calculated.", "eV": {"r²SCAN+rVV10": 1.72, "CCSD(T) on a cluster": 1.92, "HSE06-D3(BJ)": 1.84, "rev-vdW-DF2": 1.7, "RPBE": 2.03, "ωB97M-V on a cluster": 1.84}, "agreement": "The slab's 3 methods with dispersion span 0.14 eV, or 8% of r²SCAN+rVV10's value.", "zero_point_term_to_add_eV": {"r²SCAN+rVV10": -0.08}}, {"quantity": "saddle's energy from the gas", "definition": "The energy of saddle 3 less that of the reactants apart. It's negative where the saddle lies below the gas's level.", "eV": {"r²SCAN+rVV10": 1.14, "CCSD(T) on a cluster": 1.42, "HSE06-D3(BJ)": 1.3, "rev-vdW-DF2": 1.19, "RPBE": 1.77, "ωB97M-V on a cluster": 1.32}, "agreement": "The slab's 3 methods with dispersion agree on the sign, and span 0.16 eV, or 14% of r²SCAN+rVV10's value. RPBE, without dispersion, has the same sign as r²SCAN+rVV10.", "zero_point_term_to_add_eV": {"r²SCAN+rVV10": 0.03}}, {"quantity": "reverse barrier", "definition": "The energy of saddle 3 less that of the path's end. It's the largest such rise on the way back from the path's end.", "eV": {"r²SCAN+rVV10": 1.21, "CCSD(T) on a cluster": 1.32, "HSE06-D3(BJ)": 1.25, "rev-vdW-DF2": 1.15, "RPBE": 1.29, "ωB97M-V on a cluster": 1.29}, "agreement": "The slab's 3 methods with dispersion span 0.10 eV, or 8% of r²SCAN+rVV10's value.", "zero_point_term_to_add_eV": {"r²SCAN+rVV10": -0.05}}, {"quantity": "adsorption energy", "definition": "The energy of the adsorbed complex less that of the reactants apart. It's negative where the gas binds, before it reacts. Only places near the reacting sites were searched.", "eV": {"r²SCAN+rVV10": -0.58, "CCSD(T) on a cluster": -0.51, "HSE06-D3(BJ)": -0.54, "rev-vdW-DF2": -0.51, "RPBE": -0.25, "ωB97M-V on a cluster": -0.52}, "agreement": "The slab's 3 methods with dispersion agree on the sign, and span 0.07 eV, or 12% of r²SCAN+rVV10's value. RPBE, without dispersion, has the same sign as r²SCAN+rVV10.", "zero_point_term_to_add_eV": {"r²SCAN+rVV10": 0.12}}, {"quantity": "reaction energy", "definition": "The energy of the path's end less that of the reactants apart. It's negative where the step releases energy. The product is the minimum in which this path ends, and may not be the lowest.", "eV": {"r²SCAN+rVV10": -0.07, "CCSD(T) on a cluster": 0.1, "HSE06-D3(BJ)": 0.06, "rev-vdW-DF2": 0.04, "RPBE": 0.48, "ωB97M-V on a cluster": 0.03}, "agreement": "The slab's 3 methods with dispersion disagree on the sign, and span 0.13 eV. RPBE, without dispersion, has the opposite sign to r²SCAN+rVV10. CCSD(T) on a cluster has the opposite sign to r²SCAN+rVV10.", "zero_point_term_to_add_eV": {"r²SCAN+rVV10": 0.08}}, {"quantity": "reaction energy to the lowest product found", "definition": "The same equation's energy, to the lowest product of a separate search over sites and conformers, which a learned potential proposed and DFT relaxed. No path to that product was calculated. This case's series take this value. Its route or site: by a relay. In it O57 is bonded to H101 and Si53; Si81 is bonded to O78, O120, O85 and O118; N97 is bonded to H105, H121 and Si73; H101 is bonded to O57; O120 is bonded to H122 and Si81; H121 is bonded to N97.", "eV": {"r²SCAN+rVV10": -0.14, "HSE06-D3(BJ)": -0.02, "rev-vdW-DF2": -0.05, "RPBE": 0.39}, "agreement": "The slab's 3 methods with dispersion agree on the sign, and span 0.12 eV, or 86% of r²SCAN+rVV10's value. RPBE, without dispersion, has the opposite sign to r²SCAN+rVV10."}], "rate_constants": {"about": "log₁₀ of rates in s⁻¹ over one saddle at one site, by harmonic transition-state theory. Each takes its method's energies, and r²SCAN+rVV10's quantum vibrations of the atoms that the zero-point terms cover, with those under 50 cm⁻¹ raised to that. The spread is that of the methods with dispersion. It isn't the whole error, since tunnelling, other paths, anharmonic motion and the other atoms' entropy are left out. None is given where a barrier is too low for the theory, or from a molecule that the method binds by under 3kT. They haven't been checked against measurements, and aren't rates of growth or etching.", "tables": [{"of": "From the gas over saddle 3. It's for a free site and an ideal gas at 1 Torr, and holds while adsorbed molecules mostly desorb again. None is given where they would mostly fill the site.", "rates": [{"celsius": 25, "log10_per_second": {"r²SCAN+rVV10": -17.5, "CCSD(T) on a cluster": -22.2, "HSE06-D3(BJ)": -20.2, "rev-vdW-DF2": -18.3, "RPBE": -28.1, "ωB97M-V on a cluster": -20.5}, "spread_in_decades": 4.7}, {"celsius": 250, "log10_per_second": {"r²SCAN+rVV10": -9.2, "CCSD(T) on a cluster": -11.9, "HSE06-D3(BJ)": -10.7, "rev-vdW-DF2": -9.7, "RPBE": -15.3, "ωB97M-V on a cluster": -10.9}, "spread_in_decades": 2.7}, {"celsius": 600, "log10_per_second": {"r²SCAN+rVV10": -4.7, "CCSD(T) on a cluster": -6.3, "HSE06-D3(BJ)": -5.6, "rev-vdW-DF2": -5.0, "RPBE": -8.3, "ωB97M-V on a cluster": -5.7}, "spread_in_decades": 1.6}]}, {"of": "From the adsorbed complex over saddle 3. The molecule can desorb instead, so this doesn't rank gases by how readily they react.", "rates": [{"celsius": 25, "log10_per_second": {"r²SCAN+rVV10": -15.2, "CCSD(T) on a cluster": -18.6, "HSE06-D3(BJ)": -17.2, "rev-vdW-DF2": -14.8, "RPBE": -20.3, "ωB97M-V on a cluster": -17.1}, "spread_in_decades": 3.8}, {"celsius": 250, "log10_per_second": {"r²SCAN+rVV10": -3.2, "CCSD(T) on a cluster": -5.1, "HSE06-D3(BJ)": -4.4, "rev-vdW-DF2": -3.0, "RPBE": -6.1, "ωB97M-V on a cluster": -4.3}, "spread_in_decades": 2.1}, {"celsius": 600, "log10_per_second": {"r²SCAN+rVV10": 3.2, "CCSD(T) on a cluster": 2.0, "HSE06-D3(BJ)": 2.5, "rev-vdW-DF2": 3.3, "RPBE": null, "ωB97M-V on a cluster": 2.5}, "spread_in_decades": 1.3}]}, {"of": "Backwards from the path's end over saddle 3.", "rates": [{"celsius": 25, "log10_per_second": {"r²SCAN+rVV10": -7.3, "CCSD(T) on a cluster": -9.0, "HSE06-D3(BJ)": -7.9, "rev-vdW-DF2": -6.3, "RPBE": -8.6, "ωB97M-V on a cluster": -8.6}, "spread_in_decades": 2.7}, {"celsius": 250, "log10_per_second": {"r²SCAN+rVV10": 1.1, "CCSD(T) on a cluster": 0.1, "HSE06-D3(BJ)": 0.8, "rev-vdW-DF2": 1.7, "RPBE": 0.3, "ωB97M-V on a cluster": 0.3}, "spread_in_decades": 1.6}, {"celsius": 600, "log10_per_second": {"r²SCAN+rVV10": 5.5, "CCSD(T) on a cluster": 4.9, "HSE06-D3(BJ)": 5.3, "rev-vdW-DF2": 5.8, "RPBE": 5.1, "ωB97M-V on a cluster": 5.0}, "spread_in_decades": 0.9}]}]}, "notes": ["Where two minima follow each other on the path, the saddle between them wasn't located. They can differ in conformation or in bonding."], "states": {"about": "All of these are r²SCAN+rVV10's, unless a key names another method. An atom's number is its place in the cell, and a bonded neighbour is any atom within about 1.3 times the sum of the covalent radii, which at a saddle can be a mere contact. Energies count from the surface before the step, with any arriving gas far away. An imaginary wavenumber is from DFT's curvature along a direction that the optimiser's model gave, so its size is roughly a lower limit. Stiff vibrations are the harmonic ones above 1300 cm⁻¹, of the atoms around the reacting bonds alone. A slab's gap and edges are those of the whole thin slab at its k-points, surface states and underside included, so they aren't the material's own. Where a molecule has no bound empty level, its LUMO is a state of its box. The dipole is the whole cell's, and is positive where its positive end is on top. Bader's charges are from VASP's smooth valence density, in basins that critic2 found, and in tests lay up to 0.23 e from those of our DFT code (about 6% of Si's, and 10% of H's). ", "in_order": [{"state": "the surface before the step", "is": "a minimum", "lengths_Å": {"O57–H101": 3.23, "N97–H101": 1.02, "Si81–O57": 1.62}, "stiff_vibrations_per_cm": [1588, 3483, 3506, 3590], "bonded_neighbours_Å": {"O57": "Si53 1.62, Si81 1.62", "Si81": "O85 1.62, O78 1.62, O57 1.62, O118 1.63", "N97": "H105 1.01, H101 1.02, Si73 1.71", "H101": "N97 1.02"}, "bader_charges_e": {"O57": -1.63, "Si81": 3.24, "N97": -1.69, "H101": 0.48}, "gap_eV": {"r²SCAN+rVV10": 5.52, "HSE06-D3(BJ)": 6.19}, "band_edges_from_the_vacuum_eV": {"r²SCAN+rVV10": {"highest_filled": -6.13, "lowest_empty": -0.62}, "HSE06-D3(BJ)": {"highest_filled": -6.9, "lowest_empty": -0.71}}, "dipole_e_Å": 1.07, "angles_deg": {"Si81–O57–Si53": 139}}, {"state": "the arriving gas", "is": "a molecule of H₂O", "lengths_Å": {"O120–H121": 0.96}, "stiff_vibrations_per_cm": [1629, 3778, 3882], "bonded_neighbours_Å": {"O120": "H121 0.96, H122 0.96", "H121": "O120 0.96"}, "bader_charges_e": {"O120": -1.25, "H121": 0.62}, "homo_lumo_gap_eV": {"r²SCAN+rVV10": 7.19, "HSE06-D3(BJ)": 7.95}}, {"state": "the adsorbed complex", "is": "a minimum off the path, the lowest that was found with the gas whole, which may lie at another site", "energy_eV": -0.58, "lengths_Å": {"O120–H121": 0.98, "O120–H119": 1.65, "H122–N98": 1.85}, "stiff_vibrations_per_cm": [1593, 1701, 3077, 3371, 3470, 3525, 3588], "bonded_neighbours_Å": {"N98": "H106 1.01, H102 1.02, Si74 1.73", "H119": "O118 1.00", "O120": "H121 0.98, H122 0.98", "H121": "O120 0.98", "H122": "O120 0.98"}, "bader_charges_e": {"N98": -1.62, "H119": 0.69, "O120": -1.35, "H121": 0.64, "H122": 0.67, "sum over the atoms from the gas": -0.03}, "gap_eV": {"r²SCAN+rVV10": 5.53, "HSE06-D3(BJ)": 6.23}, "dipole_e_Å": 0.81}, {"state": "the path's start", "is": "a minimum", "energy_eV": -0.18, "lengths_Å": {"Si81–O120": 4.13, "N97–H121": 1.99, "O57–H101": 4.05, "O120–H121": 0.98, "N97–H101": 1.02, "Si81–O57": 1.62}}, {"state": "saddle 1", "is": "a saddle", "energy_eV": 0.5, "lengths_Å": {"Si81–O120": 2.29, "N97–H121": 1.93, "O57–H101": 3.7, "O120–H121": 0.99, "N97–H101": 1.02, "Si81–O57": 1.63}, "angles_deg": {"H121–O120–Si81": 108, "O57–Si81–O120": 80, "O120–H121–N97": 179, "H101–N97–H121": 107, "N97–H101–O57": 77, "Si81–O57–H101": 98}, "stiff_vibrations_per_cm": [1584, 1662, 3300, 3446, 3543, 3792, 3802], "bonded_neighbours_Å": {"O57": "Si53 1.60, Si81 1.63", "Si81": "O78 1.63, O57 1.63, O85 1.65, O118 1.67", "N97": "H105 1.01, H101 1.02, Si73 1.73", "H101": "N97 1.02", "O120": "H122 0.96, H121 0.99", "H121": "O120 0.99"}, "bader_charges_e": {"O57": -1.63, "Si81": 3.24, "N97": -1.65, "H101": 0.47, "O120": -1.31, "H121": 0.66, "sum over the atoms from the gas": 0.0}, "gap_eV": {"r²SCAN+rVV10": 4.92, "HSE06-D3(BJ)": 5.59}, "dipole_e_Å": 1.18}, {"state": "intermediate 1", "is": "a minimum", "energy_eV": 0.33, "lengths_Å": {"Si81–O120": 1.95, "N97–H121": 1.89, "O57–H101": 3.83, "O120–H121": 0.99, "N97–H101": 1.02, "Si81–O57": 1.65}}, {"state": "saddle 2", "is": "a saddle", "energy_eV": 0.76, "lengths_Å": {"Si81–O120": 1.79, "N97–H121": 1.28, "O57–H101": 3.91, "O120–H121": 1.24, "N97–H101": 1.03, "Si81–O57": 1.73}, "angles_deg": {"H121–O120–Si81": 137, "O57–Si81–O120": 85, "O120–H121–N97": 174, "H101–N97–H121": 105, "N97–H101–O57": 65, "Si81–O57–H101": 90}, "imaginary_wavenumber_per_cm": 555, "stiff_vibrations_per_cm": [1468, 1587, 1693, 3285, 3489, 3737, 3856], "bonded_neighbours_Å": {"O57": "Si53 1.58, Si81 1.73", "Si81": "O78 1.65, O85 1.68, O118 1.73, O57 1.73, O120 1.79", "N97": "H105 1.02, H101 1.03, H121 1.28, Si73 1.79", "H101": "N97 1.03", "O120": "H122 0.97, H121 1.24, Si81 1.79", "H121": "O120 1.24, N97 1.28"}, "bader_charges_e": {"O57": -1.61, "Si81": 3.26, "N97": -1.59, "H101": 0.49, "O120": -1.4, "H121": 0.61, "sum over the atoms from the gas": -0.13}, "gap_eV": {"r²SCAN+rVV10": 5.02, "HSE06-D3(BJ)": 5.65}, "dipole_e_Å": 1.21}, {"state": "intermediate 2", "is": "a minimum", "energy_eV": 0.7, "lengths_Å": {"Si81–O120": 1.73, "N97–H121": 1.09, "O57–H101": 3.99, "O120–H121": 1.56, "N97–H101": 1.04, "Si81–O57": 1.77}}, {"state": "intermediate 3", "is": "a minimum", "energy_eV": 0.7, "lengths_Å": {"Si81–O120": 1.73, "N97–H121": 1.02, "O57–H101": 2.89, "O120–H121": 3.14, "N97–H101": 1.09, "Si81–O57": 1.77}}, {"state": "saddle 3", "is": "a saddle", "energy_eV": 1.14, "lengths_Å": {"Si81–O120": 1.67, "N97–H121": 1.02, "O57–H101": 1.31, "O120–H121": 3.1, "N97–H101": 1.25, "Si81–O57": 2.02}, "angles_deg": {"H121–O120–Si81": 120, "O57–Si81–O120": 80, "O120–H121–N97": 75, "H101–N97–H121": 109, "N97–H101–O57": 163, "Si81–O57–H101": 111}, "imaginary_wavenumber_per_cm": 729, "stiff_vibrations_per_cm": [1482, 1570, 1664, 3407, 3528, 3790, 3797], "bonded_neighbours_Å": {"O57": "Si53 1.61, Si81 2.02", "Si81": "O78 1.64, O85 1.65, O120 1.67, O118 1.71, O57 2.02", "N97": "H121 1.02, H105 1.02, H101 1.25, Si73 1.79", "H101": "N97 1.25", "O120": "H122 0.96, Si81 1.67", "H121": "N97 1.02"}, "bader_charges_e": {"O57": -1.52, "Si81": 3.24, "N97": -1.57, "H101": 0.58, "O120": -1.44, "H121": 0.48, "sum over the atoms from the gas": -0.32}, "gap_eV": {"r²SCAN+rVV10": 5.26, "HSE06-D3(BJ)": 5.98}, "dipole_e_Å": 0.98}, {"state": "the path's end", "is": "a minimum", "energy_eV": -0.07, "lengths_Å": {"Si81–O120": 1.63, "N97–H121": 1.01, "O57–H101": 0.97, "O120–H121": 4.07, "N97–H101": 3.09, "Si81–O57": 3.11}, "stiff_vibrations_per_cm": [1571, 3427, 3515, 3567, 3618, 3704], "bonded_neighbours_Å": {"O57": "H101 0.97, Si53 1.61", "Si81": "O78 1.61, O85 1.62, O120 1.63, O118 1.64", "N97": "H121 1.01, H105 1.01, Si73 1.70", "H101": "O57 0.97", "O120": "H122 0.98, Si81 1.63", "H121": "N97 1.01"}, "bader_charges_e": {"O57": -1.49, "Si81": 3.24, "N97": -1.66, "H101": 0.68, "O120": -1.5, "H121": 0.44, "sum over the atoms from the gas": -0.38}, "gap_eV": {"r²SCAN+rVV10": 5.36, "HSE06-D3(BJ)": 6.01}, "dipole_e_Å": 1.06}]}, "structures": {"about": "Positions in Å of the reacting groups and the atoms that hold them, with the vacuum along +z. The minima and saddles are r²SCAN+rVV10's. The slab is periodic in its plane, so two bonded atoms may be printed a cell apart.", "the path's start": "Si53 6.38 9.92 11.36; O57 5.36 11.10 11.76; Si73 5.03 7.31 12.39; O78 3.85 13.13 12.39; Si81 5.18 12.32 12.80; O85 6.49 13.28 12.84; N97 5.06 7.79 14.04; H101 5.99 8.06 14.36; H105 4.72 7.07 14.67; O118 5.01 11.80 14.34; O120 3.46 9.75 15.53; H121 3.85 9.07 14.96; H122 3.92 10.55 15.23", "saddle 1": "Si53 6.48 9.88 11.35; O57 5.47 11.01 11.88; Si73 5.07 7.34 12.33; O78 3.93 13.06 12.47; Si81 5.21 12.19 12.97; O85 6.52 13.19 12.81; N97 5.05 8.05 13.91; H101 5.98 8.24 14.27; H105 4.54 7.52 14.61; O118 5.40 12.02 14.62; O120 3.70 10.63 13.69; H121 4.15 9.75 13.75; H122 3.62 10.94 14.60", "saddle 2": "Si53 6.35 9.98 11.28; O57 5.35 11.12 11.73; Si73 5.05 7.41 12.23; O78 3.83 12.99 12.43; Si81 5.09 12.16 13.09; O85 6.53 13.00 12.84; N97 5.22 8.20 13.83; H101 6.20 8.15 14.13; H105 4.67 7.73 14.54; O118 4.94 12.81 14.69; O120 4.69 10.65 13.96; H121 4.92 9.43 13.84; H122 4.47 10.90 14.87", "saddle 3": "Si53 6.66 9.72 11.31; O57 5.57 10.45 12.25; Si73 5.23 7.27 12.13; O78 4.34 12.63 12.09; Si81 5.46 12.22 13.22; O85 6.97 12.57 12.64; N97 5.12 8.33 13.56; H101 5.23 9.46 13.04; H105 5.92 8.27 14.19; O118 5.19 13.57 14.23; O120 5.38 11.17 14.51; H121 4.26 8.31 14.10; H122 5.15 11.70 15.28", "the path's end": "Si53 6.34 9.83 11.30; O57 5.14 10.85 11.65; Si73 5.05 7.36 12.37; O78 3.74 13.49 12.32; Si81 4.85 13.35 13.48; O85 6.36 13.36 12.91; N97 5.10 8.12 13.89; H101 4.94 10.93 12.60; H105 6.01 8.29 14.29; O118 4.64 14.60 14.52; O120 4.63 11.90 14.22; H121 4.43 7.86 14.60; H122 3.69 11.64 14.28"}, "notes_on_the_results": {"doubts": ["Its top sheet keeps the crystal's tilts. In r²SCAN+rVV10 another pattern of tilts is lower, by 9 meV for each NH₂.", "The path's start lies 0.41 eV above the adsorbed complex. No path up to it was converged, so a higher saddle may lie there."]}, "run_times": ["relaxations with the learned potential PET-MAD and D3(BJ) (119 atoms): 154 s on 8 vCPUs (AMD EPYC).", "search for the lowest product with the learned potential PET-MAD and D3(BJ), 2 runs (122 atoms): 538 to 743 s each on 16 vCPUs (AMD EPYC).", "search for the step's paths with the learned potential PET-MAD and D3(BJ) (122 atoms): 9,473 s on 16 vCPUs (AMD EPYC).", "starts for a second search with the learned potential PET-MAD and D3(BJ) (122 atoms): 546 s on 8 vCPUs (AMD EPYC).", "searches for saddles and their ends with a learned potential, and not DFT (122 atoms): 189 s on one shared H100.", "single points on a second search's paths with the learned potential PET-MAD and D3(BJ) (122 atoms): 206 s on 4 vCPUs (Intel Xeon).", "first guesses at the step's saddles with the learned potential PET-MAD and D3(BJ) (122 atoms): 469 s on 16 vCPUs (AMD EPYC).", "relaxations with a learned potential, and not DFT (122 atoms): 55 s on one shared H100.", "checks of the proposed structures with the learned potential PET-MAD and D3(BJ) (122 atoms): 22 s on 8 vCPUs (AMD EPYC).", "single points of a molecule or a capped cluster in HSE06-D3(BJ), ωB97M-V, r²SCAN+rVV10, in a triple-zeta basis, in PySCF, 7 runs (3 to 21 atoms): 12 to 239 s each on 8 vCPUs (AMD EPYC).", "CCSD(T) of a molecule or a capped cluster in a triple-zeta basis, with MP2 in a quadruple-zeta one, in PySCF, 6 runs (18 to 21 atoms): 615 to 1,641 s each on 16 vCPUs (AMD EPYC, Intel Xeon).", "CCSD(T) of a molecule or a capped cluster in a triple-zeta basis, with MP2 in a quadruple-zeta one, in PySCF (3 atoms): 6 s on 8 vCPUs (AMD EPYC)."]}